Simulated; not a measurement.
{"formula": "Pt5CuAg2", "space_group": "I4/mmm", "property": "relaxed structure and formation energy", "method": {"name": "r²SCAN", "program": "our DFT code", "known_error": "On alloys and other crystals with few anions or none in our tests, it missed measured formation enthalpies by 0.05 eV per atom and volumes by 1.5% on average. Its competing phases and elements may have used any of our builds. Put on one zero, their energies agreed within 0.13 meV per atom in nine of ten, but about one magnetic run in fifty ended in another state."}, "notes": ["A learned potential took the relaxation's first steps, and DFT finished it. No distortion of lower symmetry was looked for, except any that an order of spins or orbitals brings, so the crystal may be unstable against one.", "The values with spin–orbit coupling rest on a further run, with no atom moved. All the others leave it out. In our tests on six compounds, our DFT code and VASP differed by 0.01 eV per atom on average in the coupling's effect on the formation energy.", "The hull is built from a list of measured and predicted phases of these elements, in the same method. Most of those were relaxed by a learned potential and then loosely by DFT, which in a few left the potential's cell as it was.", "In our tests the cohesive energies of 22 transition metals missed by 0.4 eV per atom on average, and a compound carries its elements' errors in proportion.", "The states at the Fermi level are averaged over about 0.1 eV.", "A label such as Pt1 counts that element's sites, in the structure's order.", "The formation energy is relative to fcc Pt, fcc Cu and fcc Ag.", "Our list of phases has no other structure of this formula, so none was compared."], "structure": {"cell": {"a": 3.91, "c": 16.008}, "sites": [["Pt", "2a", 0, 0, 0], ["Pt", "8g", 0, 0.5, 0.1169], ["Cu", "2b", 0, 0, 0.5], ["Ag", "4e", 0, 0, 0.2498]], "relaxed_in": "r²SCAN", "before_relaxation": {"source": "a calculated one from the Alexandria database", "space_group": "I4/mmm", "cell": {"a": 3.941, "c": 16.258}, "sites": [["Pt", "2a", 0, 0, 0], ["Pt", "8g", 0, 0.5, 0.1169], ["Cu", "2b", 0, 0, 0.5], ["Ag", "4e", 0, 0, 0.2499]]}}, "values": {"formation_energy_eV_per_atom": -0.058, "energy_above_hull_meV_per_atom": 53, "cohesive_energy_eV_per_atom": 4.81, "band_gap_eV": 0.0, "states_at_fermi_level_per_eV_per_atom": 0.79, "unenhanced_sommerfeld_coefficient_mJ_per_K2_per_mol_of_atoms": 1.86, "density_g_per_cm3": 17.02, "volume_Å3_per_atom": 15.3, "magnetic_order": "none", "formation_energy_with_spin_orbit_eV_per_atom": -0.042, "band_gap_with_spin_orbit_eV": 0.0, "states_at_fermi_level_with_spin_orbit_per_eV_per_atom": 0.89, "dimensions_of_bonding": 3, "is_polar": false, "nearest_neighbours_Å": {"Pt–Cu": 2.71, "Pt–Pt": 2.71, "Ag–Ag": 2.76}, "neighbours": {"Pt1": "8 Pt at 2.71 Å and 4 Cu at 2.76 Å [cuboctahedron]", "Pt2": "6 Pt (2 at 2.71 and 4 at 2.76 Å), 2 Cu at 2.71 Å and 4 Ag at 2.89 Å [cuboctahedron]", "Cu": "12 Pt (8 at 2.71 and 4 at 2.76 Å) [cuboctahedron]", "Ag": "4 Ag at 2.76 Å and 8 Pt at 2.89 Å [cuboctahedron]"}, "shortest_distances_of_other_pairs_Å": {"Cu–Cu": 3.91}, "lowest_mixture_of_other_formulas": [{"formula": "PtAg", "space_group": "R-3m", "share_of_atoms": 0.5, "formation_energy_eV_per_atom": -0.082, "structure_is_from": "the Materials Project"}, {"formula": "Pt3Cu", "space_group": "Cmmm", "share_of_atoms": 0.5, "formation_energy_eV_per_atom": -0.141, "structure_is_from": "Alexandria"}], "energy_above_that_mixture_meV_per_atom": 53}, "notes_on_the_results": {"notes": ["No lower state came from starting with parallel or opposed spins."]}, "run_times": {"relaxation_and_ground_state": ["The learned potential PET-MAD, first guess at the structure, which DFT may not use (8 atoms): 17 s on 4 vCPUs (AMD EPYC).", "Our DFT code, r²SCAN single point, 14 runs: from 9 s (8 atoms, 392 k-points, light settings) to 55 s (16 atoms, 196 k-points, spin-polarised, light settings) on 4 vCPUs (Intel Xeon), summing to 5.1 min.", "Our DFT code, r²SCAN single point, 3 runs (16 atoms, spin-polarised, light settings): from 10 s (200 k-points) to 33 s (288 k-points) on 16 vCPUs, summing to 56 s.", "Our DFT code, r²SCAN relaxation (8 atoms, 400 k-points, 5 steps): 24 s on 4 vCPUs (Intel Xeon).", "Our DFT code, r²SCAN single point with band energies (8 atoms, 400 k-points, bands at 172 k-points): 16 s on 4 vCPUs (AMD EPYC).", "Our DFT code, r²SCAN single point with density of states (8 atoms, 144 k-points, 1,152-point k-mesh for the density of states): 20 s on 4 vCPUs (Intel Xeon).", "Our DFT code, r²SCAN+SOC single point with density of states (8 atoms, 144 k-points, 1,152-point k-mesh for the density of states): 14 s on 16 vCPUs (AMD EPYC).", "Together these used 44 vCPU-minutes."]}}